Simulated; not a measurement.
{"formula": "Ga2AlTe3", "space_group": "C2/m", "property": "electric field gradients and quadrupole couplings", "method": {"name": "r²SCAN+rVV10", "program": "dft", "known_error": "In our tests on 74 crystals, 83 quadrupole couplings of various elements lay typically 10% from the measured ones, and within 25% four times in five, though small ones can be far off."}, "notes": ["The gradients are for atoms at rest. Vzz is the tensor's principal value of largest size. A coupling is the size of eQVzz/h, for the isotope's tabulated quadrupole moment Q (Stone, IAEA, INDC(NDS)-0833, 2021). A site's number counts its element's sites in the structure's order.", "Spin–orbit coupling is left out, which can move the gradients at and beside Te. In our tests it moved some heavy elements' by next to nothing, and Bi's in Bi₂Se₃ by over half.", "The remaining notes are on the crystal's structure and ground state.", "The gap in r²SCAN+rVV10 is typically 20 to 30% too narrow, by our tests."], "caution": "The crystal's structure or ground state is in some doubt; see the notes after the results.", "structure": {"cell": {"a": 17.677, "b": 4.084, "c": 10.559, "beta": 104.22}, "sites": [["Ga", "4i", 0.1392, 0, 0.4196], ["Ga", "4i", 0.2412, 0, 0.3027], ["Al", "4i", 0.4349, 0, 0.9146], ["Te", "4i", 0.1576, 0, 0.0552], ["Te", "4i", 0.1597, 0, 0.6764], ["Te", "4i", 0.4568, 0, 0.6706]], "relaxed_in": "r²SCAN+rVV10", "starting_structure": "a calculated one from the Open Quantum Materials Database"}, "values": {"sites": {"Ga1": {"Vzz_1e21_V_per_m2": -7.7, "asymmetry": 0.14, "isotope": "69Ga", "quadrupole_coupling_size_MHz": 31.8, "highest_NQR_line_MHz": 16.0}, "Ga2": {"Vzz_1e21_V_per_m2": -7.78, "asymmetry": 0.02, "isotope": "69Ga", "quadrupole_coupling_size_MHz": 32.2, "highest_NQR_line_MHz": 16.1}, "Al": {"Vzz_1e21_V_per_m2": -3.43, "asymmetry": 0.07, "Vzz_axis": "towards a neighbouring Al", "isotope": "27Al", "quadrupole_coupling_size_MHz": 12.2, "highest_NQR_line_MHz": 3.64}, "Te1": {"Vzz_1e21_V_per_m2": -11.1, "asymmetry": 0.54}, "Te2": {"Vzz_1e21_V_per_m2": -15.3, "asymmetry": 0.11}, "Te3": {"Vzz_1e21_V_per_m2": -13.8, "asymmetry": 0.48}}}, "ground_state": {"method": "r²SCAN+rVV10", "program": "dft", "energy_above_hull_meV_per_atom": 11, "magnetic_order": "none"}, "notes_on_the_results": {"notes": ["By Löwdin's projections, Al's p orbital along the axis of Vzz holds 0.78 electrons, and the two across it 0.56 each on average. These counts move charge from anions to cations, so they compare only between sites with like neighbours, and to about 0.03 electron. In our tests such counts followed large changes of a gradient, but not always those of about 10%.", "The remaining notes are on the crystal's structure and ground state.", "The crystal lies 11 meV per atom above another structure of this formula, one from OQMD in space group C2/m too but with its atoms arranged differently."]}, "run_times": {"this_property": ["r²SCAN+rVV10 single point with electric field gradients (12 atoms, 120 k-points): 10 s on 16 vCPUs (AMD EPYC).", "r²SCAN+rVV10 single point (12 atoms, 120 k-points): 14 s on 16 vCPUs (AMD EPYC).", "Together these used 6.4 vCPU-minutes."]}}